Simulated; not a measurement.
{"formula": "Ni2FeAsO6", "space_group": "R3", "property": "lattice thermal conductivity", "of": {"temperature_K": 600}, "method": {"name": "the phonons' Boltzmann equation with three-phonon, four-phonon and isotope scattering but none by spins, and wave-like tunnelling between branches, on forces from r²SCAN+U", "program": "The DFT code, phono3py 4.13 and FourPhonon 1.3, with our own scripts for the force constants", "known_error": "In our test of r²SCAN near 300 K on 44 crystals that are bonded in three dimensions, it lay typically 13% above single crystals' measured values and 50% above polycrystals', and one in ten was off by a factor of 2. None of those was a metal or a magnet, or held hydrogen."}, "notes": ["The crystal is taken as perfectly ordered, and any mixing of its elements on one kind of site, as in a solid solution, would usually lower the conductivity, and greatly if their masses differ widely.", "The conductivity is a mean over directions, for the perfect lattice as it is at 0 K, whether or not that survives to this temperature.", "The force constants were fitted to the forces in 70 randomly displaced supercells, with Born charges found by perturbation theory with PBEsol+U, on the crystal as relaxed in that, with a U of 3.5 eV on Fe and 6.2 eV on Ni.", "The forces are those of the antiferromagnetic state that was calculated, at 0 K. Heat that the spins carry is left out, and so is their scattering of phonons. That scattering would lower the lattice's part, above all where the spins are disordered. In our test at 300 K, MnF₂, MnO and MnTe, and NiO and Fe₂O₃ with a U, came out at 0.7 to 1.4 times their measured conductivities, but Cr₂O₃ at 3.4 times.", "The strongest bonds set the cubic forces' share, which says little of a loosely held atom.", "The carriers' medians are weighted by the heat that each mode carries, and that of the free path needn't be the product of the other two. These medians follow whichever modes still carry the heat, so more scattering can raise them.", "Branches are counted from the lowest at each wavevector.", "The phonons' mesh has 1,089 wavevectors, and a listed mode's share of the heat is that of all its equivalent wavevectors together. The modes nearest Γ also stand for the longer waves that the mesh misses, so their shares, and those of the lowest frequencies, depend on the mesh.", "Tunnelling between branches is in the conductivity, and is left out of the shares of the heat and of the medians.", "An element's sites are numbered in the order in which the structure lists them.", "The heat capacity and the diffusivity too are the vibrations' alone.", "Wavevectors q are in the reciprocal axes of the conventional cell.", "The remaining notes are on the crystal's structure and ground state.", "In our tests on oxides, the gap in r²SCAN with a U missed measured ones by 0.5 eV on average, and was about as often too wide as too narrow.", "r²SCAN+U can choose the wrong magnetic order, or give one to a crystal that really has none."], "values": {"conductivity_W_per_m_K": 6.6, "conductivity_by_axis_W_per_m_K": {"a": 6.7, "b": 6.7, "c": 6.5}, "isotopically_pure_conductivity_W_per_m_K": 6.7, "conductivity_in_100_nm_grains_W_per_m_K": 4.8, "conductivity_by_axis_within_one_100_nm_grain_W_per_m_K": {"a": 4.9, "b": 4.9, "c": 4.5}, "frequency_below_which_heat_is_carried_in_100_nm_grains_cm-1": {"50%": 108, "90%": 224}, "percent_of_heat_by_the_lowest_three_branches_in_100_nm_grains": 82, "lattice_thermal_diffusivity_mm2_per_s": 1.7, "isochoric_heat_capacity_MJ_per_m3_K": 3.92, "heat_carriers": {"median_free_path_nm": 25, "median_speed_km_per_s": 3.9, "median_lifetime_ps": 5.6, "percent_of_heat_capacity_that_carries_half_the_heat": 0.62}, "frequency_below_which_heat_is_carried_cm-1": {"50%": 87, "90%": 197}, "percent_of_heat_by_frequency_cm-1": {"0 to 50": 17, "50 to 75": 23, "75 to 100": 18, "100 to 125": 15, "125 to 150": 12, "150 to 175": 5, "175 to 200": 2, "200 to 225": 3, "225 to 250": 3, "over 250": 4}, "percent_of_heat_by_branch": {"1": 23, "2": 33, "3": 31, "4": 2, "5": 1, "6": 1, "7 to 30": 9}, "modes_that_carry_the_most_heat": [{"branch": 3, "at": "q = (1/11, 0, 0)", "equivalent_wavevectors": 6, "frequency_cm-1": 55, "speed_km_per_s": 7.7, "lifetime_ps": 20, "percent_of_heat": 7.5}, {"branch": 3, "at": "q = (0, 0, 1/3)", "equivalent_wavevectors": 2, "frequency_cm-1": 61, "speed_km_per_s": 7.3, "lifetime_ps": 30, "percent_of_heat": 4.6}, {"branch": 2, "at": "q = (1/11, 0, 1/3)", "equivalent_wavevectors": 6, "frequency_cm-1": 46, "speed_km_per_s": 4.1, "lifetime_ps": 36, "percent_of_heat": 3.9}, {"branch": 1, "at": "q = (1/11, 0, 0)", "equivalent_wavevectors": 6, "frequency_cm-1": 28, "speed_km_per_s": 4.0, "lifetime_ps": 32, "percent_of_heat": 3.3}, {"branch": 2, "at": "q = (1/11, 0, 0)", "equivalent_wavevectors": 6, "frequency_cm-1": 29, "speed_km_per_s": 4.2, "lifetime_ps": 25, "percent_of_heat": 2.8}, {"branch": 1, "at": "q = (0, 1/11, 1/3)", "equivalent_wavevectors": 6, "frequency_cm-1": 45, "speed_km_per_s": 4.1, "lifetime_ps": 24, "percent_of_heat": 2.6}, {"branch": 3, "at": "q = (1/11, 0, 1/3)", "equivalent_wavevectors": 6, "frequency_cm-1": 81, "speed_km_per_s": 7.2, "lifetime_ps": 7.4, "percent_of_heat": 2.5}, {"branch": 3, "at": "q = (1/11, 1/11, 0)", "equivalent_wavevectors": 6, "frequency_cm-1": 93, "speed_km_per_s": 7.4, "lifetime_ps": 7.3, "percent_of_heat": 2.0}], "heat_capacity_weighted_anharmonic_linewidth_percent_of_frequency": 2.9, "cubic_forces_at_classical_thermal_displacements_percent_of_harmonic": 19, "four_phonon_percent_of_heat_carrying_phonons_scattering": 7, "tunnelling_percent_of_conductivity": 8}, "structure": {"cell": {"a": 4.999, "c": 13.476}, "sites": [["Ni", "3a", 0, 0, 0], ["Ni", "3a", 0, 0, 0.4916], ["Fe", "3a", 0, 0, 0.2058], ["As", "3a", 0, 0, 0.6962], ["O", "9b", 0.0045, 0.3729, 0.4297], ["O", "9b", 0.0498, 0.6813, 0.2712]], "relaxed_in": "r²SCAN+U (U = 2.4 eV on Ni and 2.5 eV on Fe)", "starting_structure": "a calculated one from the Alexandria database"}, "ground_state": {"method": "r²SCAN+U", "program": "dft", "energy_above_hull_meV_per_atom": 53, "magnetic_order": "antiferromagnetic"}, "notes_on_the_results": {"notes": ["The conductivity would be 7% higher without four-phonon scattering, and unchanged in the relaxation-time approximation.", "Our own correction for the longest sound waves, which phono3py's mesh samples poorly, gives 13% of the conductivity.", "The grains' walls are taken to scatter every phonon. The conductivity in grains includes 0.53 W/(m K) of tunnelling, which was calculated again with the walls' scattering added to the modes' widths. The values by axis within one grain include tunnelling.", "Tunnelling isn't calculated again for the mean values without four-phonon scattering and with one isotope of each element, but is held at 0.53 W/(m K).", "By the fitted force constants, the lowest optical mode at Γ is 189 cm⁻¹, moving the atoms mostly along c, with 58% of its kinetic energy on Ni (35% on Ni2 and 23% on Ni1) and 31% on Fe; and the lowest mode of the waves that double the cell, at q = (0, 0, 3/2), is 122 cm⁻¹, moving the atoms mostly perpendicular to c, with 35% of its kinetic energy on Ni (32% on Ni1), 30% on As, 24% on O (14% on O1) and 11% on Fe. A mode can be low because its atoms are heavy, so these shares needn't show which atom is held most loosely.", "A separate calculation of its harmonic spectrum, by frozen waves, found no imaginary mode at its own wavevectors."]}, "run_times": {"this_property": ["Drawing of randomly displaced supercells: 2 s on 4 vCPUs (AMD EPYC).", "r²SCAN+U single point, 74 runs (spin-polarised): from 14 s (60 atoms, 2×2×2 k-mesh) to 52 s (100 atoms, 2×2×2 k-mesh) on 16 vCPUs (AMD EPYC), summing to 38 min.", "PBEsol+U single point (20 atoms, 49 k-points, spin-polarised): 13 s on 4 vCPUs (AMD EPYC).", "PBEsol+U single point (20 atoms, 242 k-points, spin-polarised): 15 s on 16 vCPUs (AMD EPYC).", "PBEsol+U relaxation (20 atoms, 49 k-points, spin-polarised, 5 steps): 8 s on 16 vCPUs (AMD EPYC).", "PBEsol+U single point with band energies, 3 runs (20 atoms, 242 k-points, spin-polarised): from 15 s (bands at 48 k-points) to 23 s (bands at 30 k-points) on 16 vCPUs (AMD EPYC), summing to 57 s.", "PBEsol+U DFPT permittivity and Born charges with their ground state (20 atoms, 81 k-points, further k-points of its own for the field's response, spin-polarised): 38 s on 16 vCPUs (AMD EPYC).", "phono3py and FourPhonon, phonon Boltzmann transport with three-phonon scattering and randomly sampled four-phonon processes, after a fit of force constants to given forces (10 atoms, 1,089 three-phonon q-points): 4.1 min on 16 vCPUs (AMD EPYC).", "Together these used 12 vCPU-hours."]}}